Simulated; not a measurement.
{"material": "amorphous Sc₀.₇Si₀.₃O₁.₄₁N₀.₁₆ on Ge", "family": "amorphous insulators on silicon, germanium and other cubic channels", "design": {"channel": "Ge", "host": "Sc", "guest": "Si", "share": 0.3, "nitrogen": 0.1}, "what": "one periodic stack of amorphous Sc₀.₇Si₀.₃O₁.₄₁N₀.₁₆ and Ge(001), with two interfaces", "formula": "Sc38Ge88N10O90Si16", "method": "A stack is periodic, with two abrupt interfaces on Ge(001), and has no native oxide, interlayer, hydrogen or fixed charge. The insulator has just enough extra anions to take the electrons of the faces' cut bonds. The insulator was melted and quenched between the faces by the learned potential PET-MAD, with every mass set to 25 u, under restraints that keep the channel whole, its back bonds free of anions, the anions apart and the film unpolarised. Then r²SCAN relaxed it for up to about eight steps at one k-point, with the channel's inner planes held, and lined up the two sides by the potentials at their atoms. The insulator's edges are medians over 6 cells of the glass alone, which PET-MAD quenched and r²SCAN relaxed. They are from PBE0 with 1/ε∞ of exact exchange, in one snapshot of PET-MAD's zero-point and 300 K vibrations. The channel's edges are HSE06's at r²SCAN's lattice, with the valence edge raised as spin–orbit coupling raises r²SCAN's. The code is our DFT code, but for the channel's lattice and spin–orbit shift and the glass's ε∞, which are VASP's.", "check_against_measurements": {"summary": "This method failed its check, against internal photoemission from one group on 12 channels and photoemission from seven groups on silicon. Between channels, a change in the insulator's conduction edge over the channel's valence edge was 0.68 eV off (root mean square), where 0.5 was allowed and predicting no change gives 0.70. A change of insulator was 0.69 eV off for electrons, against 0.64, and 0.87 for holes, against 0.92. Without silica, both were about twice as far off as predicting no change. Against internal photoemission, the conduction edges of insulators other than silica lay 0.5 eV too low on silicon, on average, and 0.5 eV too high on germanium. Barriers for holes were 0.7 eV too high on average, and Al₂O₃'s and HfO₂'s on silicon 0.9 to 2.3 eV too high. Nine of the alloy channels weren't compared, SiGe among them. The channel's gap, which the barrier for electrons subtracts, is unchecked, as are the density, the permittivity and the bonds.", "properties": {}}, "caveats": ["The potential feels no long-range field, and it sets where the ions near the interface end up, and so the interface's dipole. Melting eight pairs again in r²SCAN moved their mean barriers by up to 0.7 eV, and the standard errors leave that out.", "A stack has a gap if r²SCAN gives it over 0.3 eV at its one k-point. The others are averaged in, and the mean is unsound if they are the majority.", "By our own rule, a cell is partly crystallised if its cations' strongest Bragg peak is over half a perfect crystal's. Glassy ones have 0.15 to 0.4 of it, and some lie between.", "The hybrid's gaps of these glasses can miss those of real films by about 2 eV either way. Silica's is 9.9 eV against a measured 8.9 (Afanas'ev and Stesmans, 2000)."], "this_stack": {"electron_barrier_ev": 3.032, "hole_barrier_ev": 2.241, "r2scan_gap_at_one_k_point_ev": 0.088}, "mean_of_all_stacks": {"electron_barrier_ev": 2.666, "hole_barrier_ev": 2.61, "percent_with_a_gap": 70.0}, "partly_crystallised": false, "strongest_bragg_peak_of_the_cations": 0.183, "mean_atom_of_the_channel_faces": {"bonds_to_insulator_anions": 1.875, "bonds_to_insulator_cations": 0.0, "bonds_along_the_face": 0.125, "share_with_under_four_bonds": 0.0}, "largest_force_left_ev_angstrom": 0.026, "quench_ps": 13.8, "structure_from_learned_potential": {"lattice_angstrom": [[11.361, 0.0, 0.0], [0.0, 11.361, 0.0], [0.0, 0.0, 32.679]], "sites_fractional": [["Ge", 0.9921, 0.0162, 0.434], ["Ge", 0.2328, 0.2216, 0.4373], ["Ge", 0.0076, 0.5347, 0.4385], ["Ge", 0.2269, 0.729, 0.4413], ["Ge", 0.5226, 0.0184, 0.4381], ["Ge", 0.7281, 0.2219, 0.4341], ["Ge", 0.5045, 0.5088, 0.4395], ["Ge", 0.7234, 0.7105, 0.4369], ["Ge", 0.1175, 0.3767, 0.3982], ["Ge", 0.3763, 0.1188, 0.3926], ["Ge", 0.1177, 0.8694, 0.3956], ["Ge", 0.3691, 0.6248, 0.3954], ["Ge", 0.6171, 0.37, 0.3944], ["Ge", 0.8677, 0.1264, 0.3875], ["Ge", 0.6273, 0.8722, 0.3958], ["Ge", 0.8667, 0.6183, 0.389], ["Ge", 0.0001, 0.2546, 0.3491], ["Ge", 0.2454, 0.9939, 0.3501], ["Ge", 0.9959, 0.7495, 0.3488], ["Ge", 0.2471, 0.4963, 0.3511], ["Ge", 0.4956, 0.249, 0.3489], ["Ge", 0.7475, 0.9929, 0.3478], ["Ge", 0.4978, 0.7497, 0.3509], ["Ge", 0.743, 0.4905, 0.3481], ["Ge", 0.125, 0.125, 0.3042], ["Ge", 0.375, 0.375, 0.3042], ["Ge", 0.125, 0.625, 0.3042], ["Ge", 0.375, 0.875, 0.3042], ["Ge", 0.625, 0.125, 0.3042], ["Ge", 0.875, 0.375, 0.3042], ["Ge", 0.625, 0.625, 0.3042], ["Ge", 0.875, 0.875, 0.3042], ["Ge", 0.0, 0.0, 0.2607], ["Ge", 0.25, 0.25, 0.2607], ["Ge", 0.0, 0.5, 0.2607], ["Ge", 0.25, 0.75, 0.2607], ["Ge", 0.5, 0.0, 0.2607], ["Ge", 0.75, 0.25, 0.2607], ["Ge", 0.5, 0.5, 0.2607], ["Ge", 0.75, 0.75, 0.2607], ["Ge", 0.125, 0.375, 0.2173], ["Ge", 0.375, 0.125, 0.2173], ["Ge", 0.125, 0.875, 0.2173], ["Ge", 0.375, 0.625, 0.2173], ["Ge", 0.625, 0.375, 0.2173], ["Ge", 0.875, 0.125, 0.2173], ["Ge", 0.625, 0.875, 0.2173], ["Ge", 0.875, 0.625, 0.2173], ["Ge", 0.0, 0.25, 0.1738], ["Ge", 0.25, 0.0, 0.1738], ["Ge", 0.0, 0.75, 0.1738], ["Ge", 0.25, 0.5, 0.1738], ["Ge", 0.5, 0.25, 0.1738], ["Ge", 0.75, 0.0, 0.1738], ["Ge", 0.5, 0.75, 0.1738], ["Ge", 0.75, 0.5, 0.1738], ["Ge", 0.125, 0.125, 0.1304], ["Ge", 0.375, 0.375, 0.1304], ["Ge", 0.125, 0.625, 0.1304], ["Ge", 0.375, 0.875, 0.1304], ["Ge", 0.625, 0.125, 0.1304], ["Ge", 0.875, 0.375, 0.1304], ["Ge", 0.625, 0.625, 0.1304], ["Ge", 0.875, 0.875, 0.1304], ["Ge", 0.9977, 0.0071, 0.0872], ["Ge", 0.2505, 0.2518, 0.0855], ["Ge", 0.9986, 0.5089, 0.0841], ["Ge", 0.2531, 0.7436, 0.0883], ["Ge", 0.5035, 0.0068, 0.0865], ["Ge", 0.7503, 0.2492, 0.0824], ["Ge", 0.5083, 0.4994, 0.086], ["Ge", 0.7517, 0.7452, 0.0845], ["Ge", 0.1356, 0.3911, 0.0436], ["Ge", 0.3897, 0.1413, 0.0418], ["Ge", 0.1253, 0.873, 0.0496], ["Ge", 0.3893, 0.6323, 0.0452], ["Ge", 0.6287, 0.3829, 0.0373], ["Ge", 0.8834, 0.1285, 0.0371], ["Ge", 0.6297, 0.8812, 0.0443], ["Ge", 0.8855, 0.64, 0.034], ["Ge", 0.0067, 0.2812, 0.9973], ["Ge", 0.2733, 0.9824, 0.0122], ["Ge", 0.9717, 0.8282, 0.9982], ["Ge", 0.272, 0.5122, 0.9997], ["Ge", 0.4691, 0.3021, 0.9913], ["Ge", 0.7831, 0.9607, 0.9992], ["Ge", 0.4854, 0.7814, 0.9999], ["Ge", 0.7832, 0.4838, 0.9909], ["Sc", 0.0965, 0.7346, 0.5197], ["O", 0.3423, 0.1882, 0.9023], ["O", 0.5478, 0.2362, 0.952], ["O", 0.9281, 0.6653, 0.7159], ["O", 0.3356, 0.8838, 0.7294], ["O", 0.0947, 0.2619, 0.9536], ["Sc", 0.032, 0.6007, 0.7615], ["O", 0.4141, 0.0614, 0.6464], ["O", 0.1368, 0.3454, 0.6387], ["Sc", 0.5032, 0.463, 0.817], ["O", 0.296, 0.9832, 0.5513], ["N", 0.3671, 0.4122, 0.9683], ["O", 0.5288, 0.7741, 0.6796], ["O", 0.0698, 0.558, 0.8236], ["O", 0.2262, 0.7589, 0.8053], ["O", 0.3106, 0.8097, 0.6246], ["Sc", 0.1995, 0.2956, 0.9055], ["Si", 0.4613, 0.2803, 0.7551], ["O", 0.7728, 0.192, 0.6808], ["O", 0.9613, 0.9058, 0.6834], ["Sc", 0.5506, 0.5838, 0.5336], ["Si", 0.536, 0.9595, 0.8347], ["O", 0.8772, 0.5194, 0.8694], ["Si", 0.8955, 0.2391, 0.8024], ["N", 0.7204, 0.9545, 0.9488], ["O", 0.0407, 0.8612, 0.9486], ["O", 0.0525, 0.8941, 0.8404], ["O", 0.3525, 0.6632, 0.8986], ["Si", 0.118, 0.8488, 0.7979], ["Sc", 0.7766, 0.97, 0.8268], ["Sc", 0.3118, 0.3975, 0.6317], ["N", 0.1072, 0.6382, 0.4623], ["O", 0.6508, 0.1291, 0.6129], ["Sc", 0.9043, 0.2768, 0.5219], ["Si", 0.293, 0.4816, 0.7323], ["O", 0.1276, 0.1006, 0.4504], ["Sc", 0.6659, 0.7205, 0.8116], ["Sc", 0.2353, 0.6187, 0.8509], ["O", 0.9159, 0.104, 0.8148], ["O", 0.7432, 0.5462, 0.5365], ["O", 0.0451, 0.1637, 0.5352], ["O", 0.5093, 0.3894, 0.8748], ["O", 0.7412, 0.8069, 0.6982], ["O", 0.1477, 0.9779, 0.7779], ["O", 0.9096, 0.0992, 0.9424], ["O", 0.9773, 0.9216, 0.6053], ["Sc", 0.1558, 0.9025, 0.5872], ["O", 0.2857, 0.3957, 0.6927], ["O", 0.1277, 0.7143, 0.8892], ["O", 0.7499, 0.9377, 0.5488], ["Si", 0.6078, 0.847, 0.7151], ["O", 0.2831, 0.2313, 0.4886], ["O", 0.2851, 0.277, 0.5789], ["O", 0.719, 0.3883, 0.6081], ["Si", 0.799, 0.0469, 0.9167], ["Si", 0.3032, 0.6884, 0.5958], ["O", 0.9487, 0.4492, 0.6914], ["O", 0.9584, 0.1683, 0.6219], ["Si", 0.5776, 0.4231, 0.6072], ["O", 0.9485, 0.3708, 0.5728], ["Sc", 0.6529, 0.1148, 0.7531], ["Si", 0.7828, 0.5859, 0.8982], ["O", 0.4008, 0.6866, 0.5586], ["O", 0.669, 0.6331, 0.8735], ["N", 0.6312, 0.8595, 0.8538], ["Sc", 0.0905, 0.3527, 0.6956], ["Sc", 0.1706, 0.0561, 0.5111], ["N", 0.6225, 0.0531, 0.8076], ["O", 0.6009, 0.7548, 0.5345], ["Sc", 0.3263, 0.012, 0.7743], ["O", 0.7423, 0.514, 0.9393], ["Sc", 0.8711, 0.8176, 0.6394], ["Sc", 0.0899, 0.0697, 0.8322], ["O", 0.6096, 0.6164, 0.46], ["O", 0.8386, 0.7136, 0.9133], ["O", 0.2722, 0.7842, 0.49], ["Si", 0.65, 0.8492, 0.5674], ["Sc", 0.8531, 0.5157, 0.5877], ["Sc", 0.7956, 0.2271, 0.617], ["O", 0.4909, 0.3458, 0.6357], ["O", 0.3714, 0.1742, 0.7619], ["O", 0.8089, 0.2841, 0.4729], ["O", 0.5665, 0.3102, 0.7881], ["O", 0.3987, 0.6049, 0.8167], ["Sc", 0.5642, 0.1341, 0.6675], ["Sc", 0.2468, 0.7652, 0.9305], ["Si", 0.8688, 0.5668, 0.6858], ["Sc", 0.3866, 0.7393, 0.7711], ["O", 0.6243, 0.1246, 0.4599], ["N", 0.5756, 0.9919, 0.7099], ["Sc", 0.6356, 0.0914, 0.5541], ["Si", 0.864, 0.1688, 0.7188], ["N", 0.8478, 0.6275, 0.6389], ["Sc", 0.3997, 0.3134, 0.5294], ["Sc", 0.0904, 0.2477, 0.5918], ["O", 0.712, 0.1359, 0.8922], ["Sc", 0.3571, 0.1066, 0.5913], ["O", 0.5442, 0.2454, 0.7163], ["O", 0.8157, 0.7182, 0.4813], ["O", 0.1745, 0.0683, 0.617], ["O", 0.2565, 0.4495, 0.8819], ["O", 0.272, 0.071, 0.8345], ["Sc", 0.7346, 0.4424, 0.7565], ["Si", 0.9513, 0.4768, 0.8291], ["Sc", 0.4162, 0.8543, 0.5272], ["O", 0.0275, 0.7803, 0.7688], ["Si", 0.85, 0.6037, 0.5091], ["O", 0.8035, 0.1668, 0.5528], ["Sc", 0.6644, 0.8014, 0.912], ["O", 0.4681, 0.9488, 0.481], ["O", 0.7016, 0.8, 0.6108], ["O", 0.3559, 0.8685, 0.9829], ["O", 0.6434, 0.5425, 0.7932], ["Sc", 0.5476, 0.2121, 0.8938], ["O", 0.5742, 0.7757, 0.7581], ["O", 0.1755, 0.7211, 0.5738], ["O", 0.0036, 0.1829, 0.7055], ["O", 0.1512, 0.4731, 0.7444], ["O", 0.4562, 0.4674, 0.4891], ["N", 0.9697, 0.3314, 0.8293], ["O", 0.7996, 0.8235, 0.7926], ["O", 0.3336, 0.6152, 0.731], ["O", 0.8613, 0.9532, 0.8832], ["Sc", 0.3983, 0.897, 0.6735], ["Sc", 0.8838, 0.8498, 0.7358], ["Si", 0.3248, 0.0574, 0.8808], ["O", 0.7332, 0.5369, 0.7028], ["O", 0.47, 0.0335, 0.8739], ["O", 0.4278, 0.9023, 0.8082], ["O", 0.8838, 0.5157, 0.7852], ["N", 0.0767, 0.9128, 0.5295], ["Sc", 0.9178, 0.0006, 0.5401], ["O", 0.2522, 0.9608, 0.9076], ["O", 0.8273, 0.039, 0.7388], ["O", 0.4785, 0.1726, 0.5481], ["Sc", 0.0311, 0.0462, 0.6543], ["O", 0.1092, 0.155, 0.8836], ["O", 0.5803, 0.5656, 0.6145], ["Sc", 0.9812, 0.8057, 0.8926], ["O", 0.9124, 0.4975, 0.4818], ["O", 0.9443, 0.6421, 0.5441], ["Sc", 0.0807, 0.0635, 0.9353], ["O", 0.3015, 0.5628, 0.6181], ["O", 0.5524, 0.7374, 0.9547], ["O", 0.3878, 0.4069, 0.7619], ["O", 0.9079, 0.0148, 0.4785], ["Sc", 0.6569, 0.6664, 0.6545], ["O", 0.1704, 0.0634, 0.9854], ["O", 0.8948, 0.3798, 0.9809], ["O", 0.5205, 0.4205, 0.5609], ["N", 0.818, 0.2621, 0.7591], ["O", 0.2166, 0.6298, 0.9707], ["Sc", 0.4049, 0.4973, 0.9096], ["O", 0.5353, 0.9386, 0.5707]]}, "structure_after_r2scan": {"lattice_angstrom": [[11.361, 0.0, 0.0], [0.0, 11.361, 0.0], [0.0, 0.0, 32.679]], "sites_fractional": [["Ge", 0.9906, 0.0227, 0.4356], ["Ge", 0.2339, 0.2186, 0.4365], ["Ge", 0.0081, 0.531, 0.4351], ["Ge", 0.2249, 0.7264, 0.4398], ["Ge", 0.5217, 0.013, 0.4382], ["Ge", 0.7252, 0.2228, 0.4344], ["Ge", 0.5081, 0.5148, 0.4388], ["Ge", 0.7364, 0.7131, 0.434], ["Ge", 0.119, 0.3723, 0.3972], ["Ge", 0.3766, 0.1164, 0.3922], ["Ge", 0.1152, 0.8718, 0.396], ["Ge", 0.3701, 0.6254, 0.3941], ["Ge", 0.6157, 0.3705, 0.3942], ["Ge", 0.8664, 0.1282, 0.3875], ["Ge", 0.6303, 0.8725, 0.395], ["Ge", 0.8728, 0.6198, 0.3859], ["Ge", 0.0, 0.2534, 0.3487], ["Ge", 0.2447, 0.9937, 0.35], ["Ge", 0.999, 0.7521, 0.3478], ["Ge", 0.2471, 0.4962, 0.3508], ["Ge", 0.4957, 0.2478, 0.3488], ["Ge", 0.7481, 0.9938, 0.3477], ["Ge", 0.4993, 0.75, 0.3505], ["Ge", 0.7431, 0.491, 0.3481], ["Ge", 0.125, 0.125, 0.3042], ["Ge", 0.375, 0.375, 0.3042], ["Ge", 0.125, 0.625, 0.3042], ["Ge", 0.375, 0.875, 0.3042], ["Ge", 0.625, 0.125, 0.3042], ["Ge", 0.875, 0.375, 0.3042], ["Ge", 0.625, 0.625, 0.3042], ["Ge", 0.875, 0.875, 0.3042], ["Ge", 0.0, 0.0, 0.2607], ["Ge", 0.25, 0.25, 0.2607], ["Ge", 0.0, 0.5, 0.2607], ["Ge", 0.25, 0.75, 0.2607], ["Ge", 0.5, 0.0, 0.2607], ["Ge", 0.75, 0.25, 0.2607], ["Ge", 0.5, 0.5, 0.2607], ["Ge", 0.75, 0.75, 0.2607], ["Ge", 0.125, 0.375, 0.2173], ["Ge", 0.375, 0.125, 0.2173], ["Ge", 0.125, 0.875, 0.2173], ["Ge", 0.375, 0.625, 0.2173], ["Ge", 0.625, 0.375, 0.2173], ["Ge", 0.875, 0.125, 0.2173], ["Ge", 0.625, 0.875, 0.2173], ["Ge", 0.875, 0.625, 0.2173], ["Ge", 0.0, 0.25, 0.1738], ["Ge", 0.25, 0.0, 0.1738], ["Ge", 0.0, 0.75, 0.1738], ["Ge", 0.25, 0.5, 0.1738], ["Ge", 0.5, 0.25, 0.1738], ["Ge", 0.75, 0.0, 0.1738], ["Ge", 0.5, 0.75, 0.1738], ["Ge", 0.75, 0.5, 0.1738], ["Ge", 0.125, 0.125, 0.1304], ["Ge", 0.375, 0.375, 0.1304], ["Ge", 0.125, 0.625, 0.1304], ["Ge", 0.375, 0.875, 0.1304], ["Ge", 0.625, 0.125, 0.1304], ["Ge", 0.875, 0.375, 0.1304], ["Ge", 0.625, 0.625, 0.1304], ["Ge", 0.875, 0.875, 0.1304], ["Ge", 0.9967, 0.0066, 0.0873], ["Ge", 0.2499, 0.2504, 0.0858], ["Ge", 0.9985, 0.5069, 0.0845], ["Ge", 0.2516, 0.7442, 0.0882], ["Ge", 0.5018, 0.0057, 0.0867], ["Ge", 0.7499, 0.2487, 0.0832], ["Ge", 0.5085, 0.4977, 0.0869], ["Ge", 0.7505, 0.7449, 0.0853], ["Ge", 0.1331, 0.3867, 0.0431], ["Ge", 0.3833, 0.1338, 0.0413], ["Ge", 0.1235, 0.873, 0.0488], ["Ge", 0.3851, 0.6258, 0.0462], ["Ge", 0.625, 0.3778, 0.0378], ["Ge", 0.8747, 0.1225, 0.0369], ["Ge", 0.6253, 0.8769, 0.0447], ["Ge", 0.8819, 0.6362, 0.0349], ["Ge", 0.9976, 0.2772, 0.999], ["Ge", 0.2692, 0.9769, 0.0088], ["Ge", 0.9644, 0.8233, 0.0006], ["Ge", 0.2743, 0.5021, 0.9998], ["Ge", 0.4688, 0.2889, 0.9928], ["Ge", 0.7763, 0.9525, 0.9986], ["Ge", 0.482, 0.7723, 0.0012], ["Ge", 0.7783, 0.4802, 0.9926], ["Sc", 0.0918, 0.7105, 0.5193], ["O", 0.3412, 0.1626, 0.9022], ["O", 0.5451, 0.2253, 0.9525], ["O", 0.922, 0.6363, 0.7151], ["O", 0.3359, 0.8598, 0.7303], ["O", 0.0782, 0.2478, 0.9539], ["Sc", 0.0264, 0.5754, 0.7616], ["O", 0.4112, 0.0368, 0.6457], ["O", 0.1309, 0.3242, 0.6381], ["Sc", 0.5011, 0.4445, 0.8159], ["O", 0.2887, 0.9568, 0.5511], ["N", 0.3658, 0.3967, 0.9699], ["O", 0.5248, 0.7445, 0.6783], ["O", 0.063, 0.5353, 0.8238], ["O", 0.2238, 0.736, 0.8049], ["O", 0.3029, 0.787, 0.6248], ["Sc", 0.1958, 0.2666, 0.9076], ["Si", 0.469, 0.2584, 0.7538], ["O", 0.7725, 0.1648, 0.678], ["O", 0.9602, 0.8757, 0.6818], ["Sc", 0.547, 0.567, 0.5388], ["Si", 0.544, 0.9421, 0.8331], ["O", 0.8715, 0.4943, 0.8701], ["Si", 0.8957, 0.2158, 0.8], ["N", 0.7162, 0.9333, 0.9476], ["O", 0.0246, 0.8596, 0.9504], ["O", 0.0443, 0.8657, 0.8388], ["O", 0.3567, 0.6333, 0.8952], ["Si", 0.1144, 0.8238, 0.7969], ["Sc", 0.7859, 0.948, 0.8276], ["Sc", 0.3075, 0.3746, 0.6322], ["N", 0.1088, 0.6313, 0.4593], ["O", 0.6445, 0.1116, 0.6106], ["Sc", 0.907, 0.2325, 0.5189], ["Si", 0.2887, 0.4548, 0.7328], ["O", 0.1326, 0.0966, 0.4498], ["Sc", 0.6672, 0.7021, 0.8115], ["Sc", 0.2293, 0.5941, 0.8515], ["O", 0.9199, 0.0801, 0.811], ["O", 0.7404, 0.5315, 0.5335], ["O", 0.056, 0.1333, 0.5374], ["O", 0.5025, 0.3663, 0.8726], ["O", 0.7388, 0.7784, 0.6959], ["O", 0.1462, 0.9536, 0.7784], ["O", 0.88, 0.1017, 0.9469], ["O", 0.9715, 0.8942, 0.6039], ["Sc", 0.1541, 0.875, 0.5884], ["O", 0.2809, 0.3697, 0.6927], ["O", 0.1331, 0.7003, 0.891], ["O", 0.7473, 0.9156, 0.5484], ["Si", 0.6056, 0.8178, 0.7133], ["O", 0.2884, 0.2414, 0.4855], ["O", 0.2813, 0.2534, 0.58], ["O", 0.7179, 0.3657, 0.6059], ["Si", 0.7885, 0.034, 0.9167], ["Si", 0.3002, 0.6669, 0.5958], ["O", 0.9427, 0.4205, 0.6895], ["O", 0.9537, 0.1353, 0.6172], ["Si", 0.5765, 0.399, 0.6046], ["O", 0.9456, 0.3407, 0.5685], ["Sc", 0.652, 0.0831, 0.7499], ["Si", 0.7815, 0.5697, 0.8979], ["O", 0.3977, 0.6722, 0.5588], ["O", 0.6672, 0.6144, 0.8729], ["N", 0.6367, 0.8432, 0.8548], ["Sc", 0.0864, 0.3286, 0.6953], ["Sc", 0.1646, 0.019, 0.5096], ["N", 0.636, 0.0263, 0.8047], ["O", 0.598, 0.7366, 0.5324], ["Sc", 0.3266, 0.9874, 0.7764], ["O", 0.7368, 0.509, 0.9408], ["Sc", 0.8672, 0.7871, 0.6394], ["Sc", 0.0864, 0.0416, 0.8339], ["O", 0.6224, 0.6177, 0.4504], ["O", 0.8401, 0.6979, 0.9108], ["O", 0.2703, 0.7826, 0.4881], ["Si", 0.6477, 0.8269, 0.5667], ["Sc", 0.8507, 0.4891, 0.584], ["Sc", 0.7928, 0.2029, 0.6154], ["O", 0.4875, 0.3298, 0.634], ["O", 0.3971, 0.1437, 0.7668], ["O", 0.8049, 0.2798, 0.4742], ["O", 0.5795, 0.3039, 0.7824], ["O", 0.3889, 0.5777, 0.8146], ["Sc", 0.5623, 0.1065, 0.6656], ["Sc", 0.2674, 0.7493, 0.9276], ["Si", 0.8638, 0.5385, 0.6844], ["Sc", 0.3831, 0.713, 0.7707], ["O", 0.622, 0.1223, 0.4581], ["N", 0.5735, 0.9622, 0.7063], ["Sc", 0.6286, 0.0688, 0.5526], ["Si", 0.8624, 0.1442, 0.7167], ["N", 0.8456, 0.5986, 0.6368], ["Sc", 0.3951, 0.2896, 0.5317], ["Sc", 0.0853, 0.2276, 0.591], ["O", 0.7021, 0.1162, 0.8899], ["Sc", 0.3477, 0.0809, 0.592], ["O", 0.5418, 0.2201, 0.7132], ["O", 0.8176, 0.7136, 0.4811], ["O", 0.1722, 0.0373, 0.6186], ["O", 0.2478, 0.4212, 0.8836], ["O", 0.2675, 0.0501, 0.8347], ["Sc", 0.7263, 0.4195, 0.7568], ["Si", 0.945, 0.4527, 0.8294], ["Sc", 0.4163, 0.8371, 0.5261], ["O", 0.0278, 0.7551, 0.7662], ["Si", 0.8451, 0.5911, 0.5061], ["O", 0.7995, 0.1393, 0.5517], ["Sc", 0.6584, 0.7797, 0.9129], ["O", 0.4723, 0.9428, 0.4818], ["O", 0.6982, 0.774, 0.6095], ["O", 0.3541, 0.8583, 0.9845], ["O", 0.6386, 0.5284, 0.7921], ["Sc", 0.5409, 0.1955, 0.8943], ["O", 0.5733, 0.7514, 0.7569], ["O", 0.1729, 0.6952, 0.5729], ["O", 0.0018, 0.1565, 0.7021], ["O", 0.1465, 0.4474, 0.7445], ["O", 0.4648, 0.4804, 0.4887], ["N", 0.9645, 0.307, 0.8293], ["O", 0.8017, 0.8012, 0.7922], ["O", 0.3313, 0.5877, 0.7303], ["O", 0.8746, 0.9537, 0.8853], ["Sc", 0.3969, 0.8739, 0.6744], ["Sc", 0.8815, 0.8228, 0.7348], ["Si", 0.3321, 0.0328, 0.8791], ["O", 0.7268, 0.5105, 0.7006], ["O", 0.4771, 0.0262, 0.8687], ["O", 0.4339, 0.8812, 0.8082], ["O", 0.8776, 0.4914, 0.7856], ["N", 0.0673, 0.8847, 0.5293], ["Sc", 0.9165, 0.9779, 0.5472], ["O", 0.2851, 0.9184, 0.9023], ["O", 0.8267, 0.0129, 0.7352], ["O", 0.4679, 0.144, 0.5475], ["Sc", 0.0254, 0.02, 0.6537], ["O", 0.104, 0.1231, 0.8864], ["O", 0.5801, 0.5442, 0.6079], ["Sc", 0.9856, 0.791, 0.8947], ["O", 0.9042, 0.4949, 0.4746], ["O", 0.9435, 0.6178, 0.5414], ["Sc", 0.0467, 0.0587, 0.9386], ["O", 0.3017, 0.5395, 0.6166], ["O", 0.5373, 0.7252, 0.9544], ["O", 0.3837, 0.3771, 0.7614], ["O", 0.918, 0.0333, 0.4824], ["Sc", 0.6524, 0.638, 0.6531], ["O", 0.1848, 0.0501, 0.9736], ["O", 0.8916, 0.3796, 0.9819], ["O", 0.524, 0.3907, 0.5579], ["N", 0.8206, 0.2389, 0.7563], ["O", 0.2263, 0.617, 0.9689], ["Sc", 0.3989, 0.4696, 0.9094], ["O", 0.533, 0.9162, 0.5704]]}, "definitions": "The barrier for holes is the channel's valence edge less the insulator's, and that for electrons is the insulator's conduction edge less the channel's. By our own rule, the glass's valence edge passes over one filled level for every 20 anions, which in oxides usually puts it 0.2 to 0.7 eV under the highest, and with nitrogen can put it further. Its conduction edge passes over up to as many empty levels that are spread over fewer than ten atoms.", "run_times": ["r²SCAN and HSE06 on the channel's crystal in our DFT code (8 atoms): 44 s on 16 vCPUs (Intel Xeon).", "melt, quench and vibrations of the glass with PET-MAD, 6 runs (113 atoms): 1,718 to 2,060 s each on 4 vCPUs (AMD EPYC).", "r²SCAN relaxation of the glass in our DFT code, 6 runs (113 atoms): 241 to 870 s each on 16 vCPUs (Intel Xeon).", "levels of the glass in our DFT code, once with HSE06 and twice with dielectric-dependent PBE0, 6 runs (113 atoms): 326 to 711 s each on 16 vCPUs (AMD EPYC, Intel Xeon).", "melt and quench of the insulator on the channel with PET-MAD, 10 runs (242 atoms): 646 to 1,311 s each on 16 vCPUs (AMD EPYC, Intel Xeon).", "r²SCAN relaxation of the stack in our DFT code, 10 runs (242 atoms): 276 to 660 s each on 16 vCPUs (Intel Xeon)."]}